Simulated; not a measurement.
{"formula": "CsRb2CdF5", "space_group": "Immm", "property": "spin–orbit splittings at the band edges", "method": {"name": "r²SCAN with spin–orbit coupling", "program": "dft", "known_error": "In our tests on 11 semiconductors with no atom heavier than tellurium, r²SCAN's split-off energies were typically 5% under the measured ones (in Carrier and Wei, arXiv:cond-mat/0403409), while its gaps are usually too narrow, and its spin splittings have had only one test against measurement (Sakano et al., arXiv:1205.3005)."}, "notes": ["The bands, and so the gap, were made self-consistent with spin–orbit coupling, with no atom moved.", "The crystal has an inversion, which with time reversal keeps every level twofold, so no band's spins are split.", "Coordinates of k are in the reciprocal axes of the conventional cell.", "The remaining notes are on the crystal's structure and ground state.", "The gap of a halide in r²SCAN is typically 25 to 35% too narrow, by our tests."], "values": {"r²SCAN_gap_without_the_coupling_eV": 5.05, "r²SCAN_gap_with_the_coupling_eV": 5.04, "valence_top_at": "near k = (0.5, 0.5, 0.08)", "conduction_bottom_at": "Γ", "valence_spin_splitting_meV": 0, "valence_spin_splitting_coefficient_α_eV_Å": 0, "conduction_spin_splitting_meV": 0, "conduction_spin_splitting_coefficient_α_eV_Å": 0}, "structure": {"cell": {"a": 4.397, "b": 6.518, "c": 13.11}, "sites": [["Cs", "2a", 0, 0, 0], ["Rb", "4j", 0.5, 0, 0.2866], ["Cd", "2c", 0.5, 0.5, 0], ["F", "2d", 0.5, 0, 0.5], ["F", "8l", 0, 0.2343, 0.3752]], "relaxed_in": "r²SCAN", "starting_structure": "a calculated one from the Alexandria database"}, "ground_state": {"method": "r²SCAN", "program": "dft", "energy_above_hull_meV_per_atom": 3, "magnetic_order": "none"}, "notes_on_the_results": {"notes": ["Without the coupling, neither edge is a threefold level that lies clear of the other bands, so no split-off energy is given."]}, "run_times": {"this_property": ["r²SCAN+SOC single point with band energies (9 atoms, 48 k-points, with a search for the band edges over many further k-points): 14 s on 16 vCPUs (Intel Xeon)."]}}